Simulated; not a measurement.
{"formula": "LiCuCoF6", "space_group": "P4_2nm", "property": "refractive index and optical absorption", "method": {"name": "r²SCAN+U by independent particles, moved to HSE06's gap, without excitons, local fields, phonons or spin–orbit coupling", "program": "dft", "known_error": "We have no test on magnets, and in our tests on 54 other crystals with direct gaps over 1.2 eV, it missed the refractive index measured below the gap by 3% on average."}, "notes": ["The onsets share the error of HSE06's gap. In our tests on 44 magnetic insulators of 3d metals, HSE06 missed the measured gap, mostly an edge of absorption, by 0.7 eV on average, and was usually too wide.", "The remaining notes are on the crystal's structure and ground state.", "r²SCAN+U can choose the wrong magnetic order, or give one to a crystal that really has none."], "caution": "Some of these results are doubtful; see the notes after them.", "structure": {"cell": {"a": 4.527, "c": 9.311}, "sites": [["Li", "2a", 0, 0, 0], ["Cu", "2a", 0, 0, 0.3346], ["Co", "2a", 0, 0, 0.6661], ["F", "4c", 0.1985, 0.1985, 0.5086], ["F", "4c", 0.2039, 0.2039, 0.8282], ["F", "4c", 0.2099, 0.2099, 0.1676]], "relaxed_in": "r²SCAN+U (U = 2.3 eV on Co)", "starting_structure": "a calculated one from the Materials Project"}, "values": {"refractive_index_at_long_wavelengths": 1.72, "electronic_permittivity": 2.97, "refractive_index_at_589_nm": 1.86, "refractive_index_at_589_nm_by_polarisation": {"across c": 1.93, "along c": 1.73}, "birefringence_at_long_wavelengths": 0.106, "birefringence_at_589_nm": 0.193, "abbe_number": 3.6, "onset_of_direct_absorption_at_1_per_μm_eV": 2.92, "onset_above_band_gap_eV": 0.0, "onset_of_direct_absorption_at_10_per_μm_eV": 2.92, "direct_absorption_at_589_nm_per_μm": 0, "efficiency_of_an_ideal_solar_cell_0.5_μm_thick_by_direct_absorption_percent": 4.7}, "ground_state": {"method": "r²SCAN+U", "program": "dft", "energy_above_hull_meV_per_atom": 9, "magnetic_order": "antiferromagnetic"}, "notes_on_the_results": {"notes": ["Every transition is moved up by 2.31 eV, which makes the least direct gap 2.92 eV, as in HSE06. That is also its band gap.", "The transition across r²SCAN+U's least direct gap is weak: its Kane energy 2|p|²/m is 0.05 eV, as a mean over polarisations (0.08 across c and 0.00 along c). That is summed over the 2 transitions within about 0.03 eV of the lowest. No transition at that point up to 3.0 eV higher has a mean Kane energy of 1 eV. But absorption is strong just above that gap, so the transition across the least direct gap doesn't describe the edge.", "Up to 10 eV, the mean ε₂, smoothed by 0.1 eV, has 6 peaks, of which the lowest in energy and the most prominent are 6.2 at 3.0 eV, 1.6 at 4.2 eV, 1.5 at 6.5 eV and 1.9 at 8.4 eV.", "Sunlight (AM1.5G) offers 2.4 mA/cm² above the band gap of 2.92 eV, of which a film 500 nm thick on a mirror, with no reflection at its front, absorbs 2.0. With only the radiative loss of a perfect absorber with that gap, a film's efficiency would be 4.7%. That is as uncertain as the absorption near the edge.", "The shift exceeds the gap that it corrects, so the strength of the absorption near the edge is uncertain. Where that absorption is strong, the index is uncertain too, even at long wavelengths. In a magnet one shift for all transitions is crude, and those within an ion's own shell, which colour many such crystals, are missing.", "The remaining notes are on the crystal's structure and ground state.", "The crystal has moments on Cu, which has no U, and in our tests on such compounds the gap in r²SCAN+U was typically a third of HSE06's."]}, "run_times": {"this_property": ["HSE06 single point with band energies (36 atoms, 32 k-points, bands at 2 k-points, spin-polarised): 66 s on 32 vCPUs (Intel Xeon).", "r²SCAN+U single point with independent-particle optics (36 atoms, 100 k-points, 50-point k-mesh for the optics, 273 bands, k·p interpolation between the k-points, spin-polarised): 1.9 min on 16 vCPUs (Intel Xeon).", "r²SCAN+U single point with independent-particle optics (36 atoms, 100 k-points, 1 k-point for the optics, 64 empty bands, spin-polarised): 65 s on 16 vCPUs (Intel Xeon).", "Together these used 83 vCPU-minutes."]}}